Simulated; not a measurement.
{"formula": "Ag6AuF12", "space_group": "P-1", "property": "band gap", "method": {"name": "HSE06, without phonons or spin–orbit coupling, but for the values that name the coupling", "program": "dft", "known_error": "We have no test on such magnets, and in our tests on 44 magnetic insulators of 3d metals HSE06 missed the measured gap by 0.7 eV on average."}, "notes": ["The least direct gap is taken within one spin.", "HSE06's band edges were sought on its k-mesh, at points where the ground state's bands lie at or near their edges, and where its own levels pointed to a narrower gap. So a place that symmetry doesn't fix is usually taken from those bands, and is only rough.", "That is with the moments along c, and is only an estimate, since a magnet's band edges may be other states in the two methods.", "Coordinates of k are in the reciprocal axes of the conventional cell.", "The remaining notes are on the crystal's structure and ground state.", "r²SCAN can choose the wrong magnetic order, or give one to a crystal that really has none."], "caution": "The crystal's structure or ground state is in some doubt; see the notes after the results.", "values": {"band_gap_eV": 0.28, "gap_type": "indirect, but nearly direct", "valence_top_at": "zone-boundary point k = (0, 0.5, −0.5)", "conduction_bottom_at": "near k = (−0.04, 0.32, 0.34)", "least_direct_gap_eV": 0.3, "least_direct_gap_at": "near k = (0, 0.33, 0.33)", "band_gap_with_spin_orbit_eV": 0.27, "sizes_of_the_largest_moments_within_atomic_spheres_μB": {"Ag": 0.54, "F": 0.11}}, "structure": {"cell": {"a": 6.541, "b": 6.545, "c": 7.154, "alpha": 100.49, "beta": 102.78, "gamma": 97.16}, "sites": [["Ag", "2i", 0.1374, 0.3074, 0.5998], ["Ag", "2i", 0.311, 0.599, 0.1407], ["Ag", "2i", 0.3984, 0.8429, 0.6719], ["Au", "1a", 0, 0, 0], ["F", "2i", 0.0509, 0.8984, 0.6465], ["F", "2i", 0.0541, 0.2914, 0.9715], ["F", "2i", 0.1485, 0.5881, 0.3813], ["F", "2i", 0.305, 0.9887, 0.0739], ["F", "2i", 0.3421, 0.5429, 0.8291], ["F", "2i", 0.4165, 0.1925, 0.5821]], "relaxed_in": "r²SCAN", "starting_structure": "a calculated one from the Alexandria database"}, "ground_state": {"method": "r²SCAN", "program": "dft", "energy_above_hull_meV_per_atom": 38, "band_gap_eV": 0.07, "band_gap_with_spin_orbit_eV": 0.06, "magnetic_order": "ferromagnetic", "kind_of_order_is_decided_in_this_method": false}, "notes_on_the_results": {"notes": ["At their nearest, the two edges' k-points lie 0.27 Å⁻¹ apart.", "Both edges belong to the majority spin.", "The gap with spin–orbit coupling is HSE06's, less the 0.01 eV that the coupling takes from the gap in r²SCAN on this structure.", "The coupling changes the ground state's gap, and its direct gaps on average, by so little that the bands are taken not to be inverted by it.", "The remaining notes are on the crystal's structure and ground state.", "The magnetic order is undecided, since the lowest states are too close to rank with confidence."]}, "run_times": {"this_property": ["HSE06 single point with band energies, 2 runs (19 atoms, 36 k-points, bands at 14 k-points, spin-polarised): 1.9 to 2.3 min each on 16 vCPUs (AMD EPYC).", "PBEsol+U single point, 2 runs (19 atoms, 12 k-points, spin-polarised): 11 s each on 4 vCPUs (AMD EPYC).", "PBEsol+U search for the lowest filling of the orbitals (19 atoms, 12 k-points, spin-polarised, light settings): 15 s on 4 vCPUs (AMD EPYC).", "HSE06 single point with band energies (19 atoms, 36 k-points, bands at 14 k-points, spin-polarised): 12 min on 16 vCPUs (AMD EPYC).", "Together these used 4.4 vCPU-hours."]}}